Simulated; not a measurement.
{"formula": "LiTl(NO3)2", "space_group": "C2/c", "property": "orbital make-up of the electronic states", "method": {"name": "r²SCAN, with Löwdin's projections of the states", "program": "our DFT code", "known_error": "In our tests on 61 crystals, our DFT code and VASP agreed within 0.05 eV on a centre and 1 point on a share nine times in ten, but another choice of orbitals often changes a share by 10 to 60% of itself, and typically moves a centre by 0.1 eV, or by 0.3 for an early metal's d and 0.7 for a metal's p."}, "notes": ["Our DFT code projects the states on free atoms' orbitals, made orthogonal by Löwdin's method, and our own script averages over energy, so counts and shares are approximate.", "A shell's centre is the mean energy of the middle 80% of its filled states, over all its element's atoms, and its marks are the means around their 10% and 90% points. Its count includes its share of the bonds, so a formally empty shell has one too.", "Energies are from the valence-band top, and states are counted down to −12 eV, or −17 for Tl 6s. A shell may have gaps between its marks, so its centre is a mean and needn't be a level. Weight in a distant band can pull a mark far out, and the centre too.", "The shares of the highest filled and the lowest empty state are means over any states that are degenerate with them. Those within 0.3 eV can differ, since a flatter band nearby can outweigh that state.", "The rest of the states lies in shells that aren't named, such as most elements' outer s, or in no orbital, as between the atoms. Most metals' empty p shells aren't projected on, so their neighbours' counts and shares take in part of that weight.", "These states are calculated without spin–orbit coupling, which would split Tl 6p.", "The remaining notes are on the crystal's structure and ground state.", "The gap in r²SCAN is typically 20 to 30% too narrow, by our tests."], "caution": "Some of these results are doubtful; see the notes after them.", "values": {"filled_shells": {"Tl 6s": {"electrons_per_atom": 1.9, "centre_eV": -2.48, "lower_mark_eV": -4.5, "upper_mark_eV": -0.4}, "Tl 6p": {"electrons_per_atom": 0.5, "centre_eV": -4.26, "lower_mark_eV": -10.1, "upper_mark_eV": -1.1}, "N 2p": {"electrons_per_atom": 1.8, "centre_eV": -7.89, "lower_mark_eV": -8.4, "upper_mark_eV": -7.3}, "O 2p": {"electrons_per_atom": 4.5, "centre_eV": -3.27, "lower_mark_eV": -8.4, "upper_mark_eV": -0.5}}, "shares_within_0.3_eV_of_the_valence_band_top_percent": {"O 2p": 91, "Tl 6s": 7, "Tl 6p": 1, "the rest": 1}, "shares_within_0.3_eV_of_the_conduction_band_bottom_percent": {"O 2p": 49, "N 2p": 37, "Tl 6p": 9, "the rest": 4}, "shares_of_the_highest_filled_state_percent": {"O 2p": 84, "Tl 6s": 15, "the rest": 1}, "shares_of_the_lowest_empty_state_percent": {"O 2p": 47, "N 2p": 37, "Tl 6p": 13, "the rest": 3}}, "structure": {"cell": {"a": 8.692, "b": 9.993, "c": 6.346, "beta": 107.87}, "sites": [["Li", "4e", 0, 0.1206, 0.25], ["Tl", "4e", 0, 0.5994, 0.25], ["N", "8f", 0.1995, 0.1182, 0.7236], ["O", "8f", 0.0814, 0.1679, 0.5771], ["O", "8f", 0.178, 0.3128, 0.1896], ["O", "8f", 0.194, 0.0007, 0.2843]], "relaxed_in": "r²SCAN", "starting_structure": "a calculated one from the Alexandria database"}, "ground_state": {"method": "r²SCAN", "program": "our DFT code", "energy_above_hull_meV_per_atom": 20, "magnetic_order": "none"}, "notes_on_the_results": {"notes": ["What a shell has below the lowest energy that is counted, as in the 2s bands of N, O and F, is left out, so its count can be short. That limit may run through a band here, so the marks and centres of Tl 6p may depend on it."]}, "run_times": {"this_property": ["Our DFT code, r²SCAN single point with density of states (20 atoms, 4×4×4 k-mesh, 9×9×9 k-mesh for the density of states): 27 s on 16 vCPUs (Intel Xeon)."]}}